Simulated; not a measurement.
{"formula": "Cs3H2I", "space_group": "P-3m1", "property": "effective masses", "method": {"name": "r²SCAN+rVV10 without spin–orbit coupling or phonons, as the bare bands' conductivity masses, averaged over each edge's carriers at 300 K", "program": "The DFT code and BoltzTraP2 26.3.1", "known_error": "In our tests against HSE06 with spin–orbit coupling, r²SCAN's mean masses were 8% off for the electrons of 12 semiconductors and 13% off for the holes of nine, which were mostly too light."}, "notes": ["A carrier's mass is the harmonic mean over directions.", "The distance to the next band is the least at one k-point, among the states within 0.1 eV of the edge.", "Spin–orbit coupling on its heavy atoms can change the masses markedly.", "The remaining notes are on the crystal's structure and ground state.", "The gap in r²SCAN+rVV10 is typically 20 to 30% too narrow, by our tests."], "structure": {"cell": {"a": 4.784, "c": 11.718}, "sites": [["Cs", "1a", 0, 0, 0], ["Cs", "2d", "1/3", "2/3", 0.2834], ["H", "2d", "1/3", "2/3", 0.8584], ["I", "1b", 0, 0, 0.5]], "relaxed_in": "r²SCAN+rVV10", "starting_structure": "a calculated one from the Open Quantum Materials Database"}, "values": {"electron_mass_mₑ": 0.53, "electron_masses_by_direction_mₑ": {"in the ab plane": 0.6, "along c": 0.43}, "electron_density_of_states_mass_mₑ": 0.53, "effective_density_of_conduction_states_at_300_K_per_cm3": 9.6e+18, "conduction_bottom_at": "Γ", "distance_to_the_next_conduction_band_eV": 1.42, "hole_mass_mₑ": 1.8, "hole_masses_by_direction_mₑ": {"in the ab plane": 1.5, "along c": 3.1}, "hole_density_of_states_mass_mₑ": 3.8, "effective_density_of_valence_states_at_300_K_per_cm3": 1.8e+20, "valence_top_at": "Γ", "distance_to_the_next_valence_band_eV": 0.36}, "ground_state": {"method": "r²SCAN+rVV10", "program": "dft", "energy_above_hull_meV_per_atom": 46, "magnetic_order": "none"}, "run_times": {"this_property": ["r²SCAN+rVV10 single point with band energies, 2 runs (6 atoms, 50 k-points): 5 s (bands at 22 k-points) and 9 s (bands at 31 k-points) on 4 vCPUs.", "r²SCAN+rVV10 single point with band energies, 4 runs (6 atoms, 50 k-points): from 7 s (bands at 191 k-points) to 26 s (bands at 320 k-points) on 16 vCPUs (Intel Xeon), summing to 51 s.", "BoltzTraP2, band interpolation and Boltzmann transport (6 atoms, 3 bands, 414 irreducible k-points): 9 s on 4 vCPUs (AMD EPYC).", "Together these used 15 vCPU-minutes."]}}